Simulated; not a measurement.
{"subject": "A step of wet etching: the Cd–S bond of Cd(OH)(H₂O)₂–SH, attacked in water by H₃PO₄, with 3 further water molecules", "context": "The cluster is a free molecule that stands for one site of CdS, with no lattice to hold it. A metal starts with at most four neighbours here, fewer than it has in many solids, and so may react far more easily than its film. Its levels include its uptake of water, which is taken to be fast, so they aren't like for like with a nonmetal's. It can take up only the case's own few waters, which it shares with any second metal, so it may still have too few. The etchant is met in hot phosphoric acid. Clusters and etchants are crossed systematically, so this needn't be a workable etch, and one step's rate isn't a film's etch rate.", "cluster_smiles": "[OH][Cd:1](<-[OH2])(<-[OH2])[SH:2]", "etchant_smiles": "[OH:3]P(O)(O)=O", "numbered_atoms": "1 is the centre, 2 leaves it, and 3 or an atom like it attacks. Protons on N, O, S and halogens are free to move, so the names are of the starting forms.", "total_charge": 0, "method": {"search": "A learned potential (OrbMol-v2), with a correction for the solvent that we fitted to DFT, searched at random for the complexes, intermediates and saddles, with protons passing directly or by way of the other molecules. It kept only paths on which the named etchant breaks the named bond, though a water may bind the centre too, and which leave the cluster's other bonds whole. So an attack by another of the molecules, on another bond or on a capping group may be faster. Most of that search ran on a quicker network that we taught to copy the potential, which then refined the lowest. A second search tried more of the waters on each metal, and other ways of sharing them and their protons, at the minima and saddles of the likelier paths, and a third did so again at those that then seemed to decide the barrier. DFT converged those that seemed clearly lower, and ωB97M-V chose among them. B3LYP-D4 binds each of a metal's ligands about 10 kJ/mol more weakly than ωB97M-V. That, and its liking for H₃O⁺, were then allowed for in choosing those forms, the paths and the side wells. All structures are closed shells, so no path by way of radicals, or of the solid's own electrons and holes, was searched.", "structures_and_vibrations": "B3LYP-D4 in PySCF, in a C-PCM continuum of water with SMD's radii (but at least 2 Å for metals), then converged the lowest candidates, followed each saddle downhill to both its ends by relaxations in short steps, and gave the vibrations, by differences of its forces. Its basis is def2-SVP on H to F, and def2-TZVP on heavier atoms without the main groups' f functions, with diffuse functions on N, chalcogens and halogens. Every structure, vibration and energy here is from DFT or beyond. ", "energies": "Final energies are single points by PySCF, in the def2-TZVPD basis with density fitting, in SMD's continuum of water at 25 °C, with SMD18's radii for Br and I and at least 2 Å for each metal. Elements past Kr have def2's scalar-relativistic core potentials, and there is no other relativity, no spin–orbit coupling and no counterpoise correction. The second continuum is C-PCM, with 1.2 times the van der Waals radii (1.32 Å for H, and at least 2.4 Å for metals) and no surface tensions. The values in a vacuum are on the same structures. There most ions with two or more negative charges don't bind their last electrons, which only the basis holds in. CCSD(T) is a composite estimate of its basis limit in a vacuum, with ωB97M-V's solvation energy added: Hartree–Fock in quadruple zeta, MP2's correlation extrapolated from triple and quadruple zeta (both by PySCF), and Psi4's DLPNO-CCSD(T) less its local MP2 in triple zeta, with its normal cut-offs, but for a tight one on pairs and looser ones on triples. The bases are jun-cc-pV(n+d)Z for H, B to F and Al to Cl, cc-pwCVnZ for the d block, and aug-cc-pwCVnZ less its highest diffuse shell for the heavier p block, with core potentials from Cu on. The d block's outer cores and the heavier p block's d shells are correlated, and other cores are frozen. On 14 small reactions of ours, the local approximation was 0.014 eV (0.6% of their mean size) from canonical CCSD(T) on average, and at most 0.04 eV (3%), and bound every complex a little too weakly.", "charges_and_bond_orders": "Charges, Wiberg's bond orders (both in intrinsic atomic orbitals) and frontier levels are ωB97M-V's in SMD. Atoms are numbered by their lines in that point's own structure, and angles are in degrees.", "free_energies": "A free energy adds to each method's energy the zero-point and thermal terms of a rigid rotor and harmonic oscillator, with Grimme's free-rotor entropy for soft modes, at 1 mol/L. Each state is the lowest arrangement that was found for it, with no symmetry number or entropy of conformers, so values are for one bond. Changes of conformer and of hydrogen bonds, the moves of protons away from an intermediate's centre or within the reactants' and products' complexes, and a metal's uptake of water are all taken to be fast.", "barriers_and_rates": "The barrier is the largest rise in free energy along the path, from the separate reactants, their complex, or any intermediate that is reached before that rise's top. B3LYP-D4, with estimated thermal terms, judges which minima off the path are so reached. But where such a minimum seemed deep enough to raise the barrier, and its way in lay within about 30 kJ/mol of that top, ωB97M-V at 25 °C settles it for all methods. Every method's barrier is along the path that is lowest by ωB97M-V, which needn't be its own lowest. Rates are Eyring's, with no tunnelling or recrossing. The continuum is that of pure water at 25 °C at every temperature, which is a rough stand-in for a hot or concentrated bath, and its own entropy is counted in the energy. Bringing molecules together costs a gas's entropy here, so a barrier from the separate reactants probably grows too fast with temperature, by roughly 15 kJ/mol in 100 K, and these rates give no reliable activation energy."}, "known_errors": "These calculations missed their check against measurements, in every method. On 31 measured rates of molecules in water, ωB97M-V's barriers are 13 kJ/mol (17%) off on average, which is over a hundredfold in rate. It orders 49 of 53 clearly different pairs of molecules' rates rightly, but its differences are about as far off as the measured ones are large. Against 19 etch rates of Si, Ge and their compounds, each taken as one site's barrier, it's 27 kJ/mol (30%) off, and orders only 16 of 21 clear pairs rightly, so it doesn't predict selectivities. Its 22 activation energies are 30 kJ/mol (51%) too low on average. No molecule tested an oxidation, fluoride's attack on Si, or any bond of Si or Ge but Si–O, and nothing tested HfO₂, ZrO₂, a low-k film or any III–V compound but AlN. For metals, ωB97M-V's barriers are 15 kJ/mol (29%) too low on average for eight exchanges on dissolved Al and Ga. Against nine etch rates of metals' oxides they are 44 (54%) too low, and order only 8 of 14 clear pairs rightly. In our own tests, three new searches in place of the one, with an earlier and less thorough way of following them up, moved 102 barriers by 4 kJ/mol (6%) on average, 13 of them by over 10, and by at most 26. Converging and vibrating the structures again in a triple-zeta basis on every atom moved 21 smaller cases' barriers by 1.2 kJ/mol (1.4%) on average, and by at most 4. The forces leave out the grid's response. Adding it, on a finer grid, moved 34 structures' free energies by 0.3 kJ/mol on average (0.4% of a typical barrier), and by at most 3.", "separate_reactants": {"about": "The zero of every level is the cluster alone at 1 mol/L, and the etchant together with its waters at 1 mol/L, each in the continuum. Its metal has taken up no more water there, so the other levels include any that it then binds.", "cluster": {"centre": "Cd2", "centre's_charge": 1.44, "centre's_neighbours": [{"atoms": "Cd2–S5", "group": "SH, which leaves", "length_ang": 2.434, "bond_order": 0.43, "charge": -0.8, "hydrogen_bonds_accepted": 0}, {"atoms": "Cd2–O1", "group": "OH", "length_ang": 2.106, "bond_order": 0.26, "charge": -1.19, "hydrogen_bonds_accepted": 0, "angle_from_the_leaving_atom": 153}, {"atoms": "Cd2–O3", "group": "OH₂", "length_ang": 2.428, "bond_order": 0.06, "charge": -0.82, "hydrogen_bonds_accepted": 0, "angle_from_the_leaving_atom": 102}, {"atoms": "Cd2–O4", "group": "OH₂", "length_ang": 2.427, "bond_order": 0.06, "charge": -0.82, "hydrogen_bonds_accepted": 0, "angle_from_the_leaving_atom": 107}], "highest_filled_eV": -8.854, "lowest_empty_eV": 0.492, "imaginary_modes_counted_as_real_per_cm": ["48i", "17i"]}, "etchant_with_its_waters": {"molecules": "H₃PO₄ + 3 H₂O", "highest_filled_eV": -11.023, "imaginary_modes_counted_as_real_per_cm": ["14i"]}}, "mechanism": "direct: no adduct of the new group was found to lie on the path", "lowest_path_found": [{"point": "the reactants' complex", "molecules": "CdH₉SO₄⁺ + H₂PO₄⁻ + 2 H₂O", "free_energy_at_25_C_kJ_per_mol": {"ωB97M-V": -49.5, "PBE0-D3(BJ)": -49.4, "r²SCAN-D4": -54.4, "LC-ωPBE-D3(BJ)": -45.5, "ωB97M-V in C-PCM": -56.2}, "energy_without_thermal_terms_by_ωB97M-V_kJ_per_mol": -138.9, "centre": "Cd2", "centre's_charge": 1.47, "centre's_neighbours": [{"atoms": "Cd2–S5", "group": "SH, which leaves", "length_ang": 2.454, "bond_order": 0.43, "charge": -0.81, "hydrogen_bonds_accepted": 0}, {"atoms": "Cd2–O1", "group": "OH₂", "length_ang": 2.381, "bond_order": 0.09, "charge": -0.82, "hydrogen_bonds_accepted": 0, "angle_from_the_leaving_atom": 112}, {"atoms": "Cd2–O3", "group": "OH₂", "length_ang": 2.327, "bond_order": 0.11, "charge": -0.84, "hydrogen_bonds_accepted": 0, "angle_from_the_leaving_atom": 122}, {"atoms": "Cd2–O4", "group": "OH₂", "length_ang": 2.436, "bond_order": 0.07, "charge": -0.77, "hydrogen_bonds_accepted": 1, "angle_from_the_leaving_atom": 114}, {"atoms": "Cd2–O11", "group": "OH₂", "length_ang": 2.386, "bond_order": 0.09, "charge": -0.83, "hydrogen_bonds_accepted": 0, "angle_from_the_leaving_atom": 119}]}, {"point": "saddle 1", "what": "Between the two ends of its descents, Cd2–O4 forms, Cd2–O10 forms and Cd2–S5 breaks.", "unstable_mode_per_cm": "85i", "that_mode_mostly_changes": ["Cd2–S5"], "free_energy_at_25_C_kJ_per_mol": {"ωB97M-V": -7.7, "PBE0-D3(BJ)": 3.1, "r²SCAN-D4": -10.9, "LC-ωPBE-D3(BJ)": -1.1, "ωB97M-V in C-PCM": -19.9}, "energy_without_thermal_terms_by_ωB97M-V_kJ_per_mol": -81.4, "centre": "Cd2", "centre's_charge": 1.57, "centre's_neighbours": [{"atoms": "Cd2–S5", "group": "SH, which leaves", "length_ang": 3.194, "bond_order": 0.08, "charge": -0.78, "hydrogen_bonds_accepted": 2}, {"atoms": "Cd2–O1", "group": "OH₂", "length_ang": 2.337, "bond_order": 0.12, "charge": -0.83, "hydrogen_bonds_accepted": 0, "angle_from_the_leaving_atom": 74}, {"atoms": "Cd2–O3", "group": "OH₂", "length_ang": 2.416, "bond_order": 0.08, "charge": -0.8, "hydrogen_bonds_accepted": 0, "angle_from_the_leaving_atom": 132}, {"atoms": "Cd2–O4", "group": "OH₂", "length_ang": 2.38, "bond_order": 0.1, "charge": -0.82, "hydrogen_bonds_accepted": 0, "angle_from_the_leaving_atom": 66}, {"atoms": "Cd2–O10", "group": "O(P)", "length_ang": 2.284, "bond_order": 0.13, "charge": -1.12, "hydrogen_bonds_accepted": 0, "angle_from_the_leaving_atom": 75}, {"atoms": "Cd2–O12", "group": "OH₂", "length_ang": 2.407, "bond_order": 0.09, "charge": -0.8, "hydrogen_bonds_accepted": 0, "angle_from_the_leaving_atom": 120}, {"atoms": "Cd2–O13", "group": "OH₂", "length_ang": 2.45, "bond_order": 0.08, "charge": -0.82, "hydrogen_bonds_accepted": 0, "angle_from_the_leaving_atom": 138}], "other_imaginary_modes_counted_as_real_per_cm": ["59i", "34i"]}, {"point": "the products' complex", "molecules": "CdH₁₁PO₉ + H₂S + H₂O", "free_energy_at_25_C_kJ_per_mol": {"ωB97M-V": -10.9, "PBE0-D3(BJ)": -2.5, "r²SCAN-D4": -14.9, "LC-ωPBE-D3(BJ)": -13.1, "ωB97M-V in C-PCM": -11.5}, "energy_without_thermal_terms_by_ωB97M-V_kJ_per_mol": -82.7, "centre": "Cd2", "centre's_charge": 1.58, "centre's_neighbours": [{"atoms": "Cd2–S5", "group": "SH₂, which leaves", "length_ang": 4.261, "bond_order": 0, "charge": -0.26, "hydrogen_bonds_accepted": 1}, {"atoms": "Cd2–O1", "group": "OH₂", "length_ang": 2.364, "bond_order": 0.11, "charge": -0.84, "hydrogen_bonds_accepted": 0}, {"atoms": "Cd2–O3", "group": "OH₂", "length_ang": 2.354, "bond_order": 0.1, "charge": -0.8, "hydrogen_bonds_accepted": 0}, {"atoms": "Cd2–O4", "group": "OH₂", "length_ang": 2.363, "bond_order": 0.1, "charge": -0.8, "hydrogen_bonds_accepted": 0}, {"atoms": "Cd2–O8", "group": "O(P)", "length_ang": 2.286, "bond_order": 0.13, "charge": -1.09, "hydrogen_bonds_accepted": 2}, {"atoms": "Cd2–O11", "group": "OH₂", "length_ang": 2.338, "bond_order": 0.11, "charge": -0.83, "hydrogen_bonds_accepted": 0}, {"atoms": "Cd2–O12", "group": "OH₂", "length_ang": 2.361, "bond_order": 0.11, "charge": -0.84, "hydrogen_bonds_accepted": 0}]}], "barrier": {"at_25_C_kJ_per_mol": {"ωB97M-V": 48.4, "PBE0-D3(BJ)": 58.6, "r²SCAN-D4": 49.0, "LC-ωPBE-D3(BJ)": 51.3, "ωB97M-V in C-PCM": 57.6}, "range_over_the_methods_kJ_per_mol": 10.2, "that_range_as_percent_of_ωB97M-V's_barrier": 21, "by_ωB97M-V_it_runs": "from intermediate 1, a side well that is reached more easily than that top, to saddle 1", "its_parts_by_ωB97M-V_kJ_per_mol": {"energy_in_a_vacuum": 92.1, "the_continuum": -30.1, "zero_point_energy": -10.1, "thermal_enthalpy": 3.0, "minus_T_times_entropy": -6.5}, "the_same_rise_by_the_structures'_B3LYP-D4_kJ_per_mol": 63.3}, "rates": [{"celsius": 25, "barrier_by_ωB97M-V_kJ_per_mol": 48.4, "log10_of_the_rate_per_second_with_1_mol_per_L_of_etchant": {"ωB97M-V": 4.3, "PBE0-D3(BJ)": 2.5, "r²SCAN-D4": 4.2, "LC-ωPBE-D3(BJ)": 3.8, "ωB97M-V in C-PCM": 2.7}}, {"celsius": 80, "barrier_by_ωB97M-V_kJ_per_mol": 47.4, "log10_of_the_rate_per_second_with_1_mol_per_L_of_etchant": {"ωB97M-V": 5.9, "PBE0-D3(BJ)": 4.3, "r²SCAN-D4": 5.8, "LC-ωPBE-D3(BJ)": 5.4, "ωB97M-V in C-PCM": 4.5}}, {"celsius": 160, "barrier_by_ωB97M-V_kJ_per_mol": 46.0, "log10_of_the_rate_per_second_with_1_mol_per_L_of_etchant": {"ωB97M-V": 7.4, "PBE0-D3(BJ)": 6.2, "r²SCAN-D4": 7.3, "LC-ωPBE-D3(BJ)": 7.1, "ωB97M-V in C-PCM": 6.3}}], "another_path": {"mechanism": "binding first: the metal takes a new group, beside its waters or in place of one, and the bond breaks afterwards", "points": ["the reactants' complex", {"point": "saddle 2", "what": "Between the two ends of its descents, Cd2–O9 forms.", "unstable_mode_per_cm": "54i", "that_mode_mostly_changes": ["Cd2–O9"], "free_energy_at_25_C_kJ_per_mol": {"ωB97M-V": -36.6, "PBE0-D3(BJ)": -38.8, "r²SCAN-D4": -44.2, "LC-ωPBE-D3(BJ)": -35.5, "ωB97M-V in C-PCM": -46.9}, "energy_without_thermal_terms_by_ωB97M-V_kJ_per_mol": -123.9, "centre": "Cd2", "centre's_charge": 1.49, "centre's_neighbours": [{"atoms": "Cd2–S5", "group": "SH, which leaves", "length_ang": 2.488, "bond_order": 0.38, "charge": -0.76, "hydrogen_bonds_accepted": 1}, {"atoms": "Cd2–O1", "group": "OH₂", "length_ang": 2.393, "bond_order": 0.09, "charge": -0.84, "hydrogen_bonds_accepted": 0, "angle_from_the_leaving_atom": 96}, {"atoms": "Cd2–O3", "group": "OH₂", "length_ang": 2.393, "bond_order": 0.09, "charge": -0.83, "hydrogen_bonds_accepted": 0, "angle_from_the_leaving_atom": 99}, {"atoms": "Cd2–O4", "group": "OH₂", "length_ang": 2.362, "bond_order": 0.1, "charge": -0.82, "hydrogen_bonds_accepted": 0, "angle_from_the_leaving_atom": 161}, {"atoms": "Cd2–O9", "group": "O(P)", "length_ang": 2.908, "bond_order": 0, "charge": -1.04, "hydrogen_bonds_accepted": 2, "angle_from_the_leaving_atom": 102}, {"atoms": "Cd2–O12", "group": "OH₂", "length_ang": 2.369, "bond_order": 0.08, "charge": -0.81, "hydrogen_bonds_accepted": 0, "angle_from_the_leaving_atom": 113}], "other_imaginary_modes_counted_as_real_per_cm": ["42i"]}, {"point": "intermediate 1", "what": "an intermediate with the bond whole, and a new group other than water on the metal", "molecules": "CdH₉PSO₇ + 3 H₂O", "free_energy_at_25_C_kJ_per_mol": {"ωB97M-V": -56.2, "PBE0-D3(BJ)": -55.5, "r²SCAN-D4": -59.8, "LC-ωPBE-D3(BJ)": -52.3, "ωB97M-V in C-PCM": -69.1}, "energy_without_thermal_terms_by_ωB97M-V_kJ_per_mol": -143.4, "centre": "Cd2", "centre's_charge": 1.48, "centre's_neighbours": [{"atoms": "Cd2–S5", "group": "SH, which leaves", "length_ang": 2.465, "bond_order": 0.4, "charge": -0.82, "hydrogen_bonds_accepted": 0}, {"atoms": "Cd2–O1", "group": "OH₂", "length_ang": 2.422, "bond_order": 0.08, "charge": -0.82, "hydrogen_bonds_accepted": 0, "angle_from_the_leaving_atom": 109}, {"atoms": "Cd2–O3", "group": "OH₂", "length_ang": 2.354, "bond_order": 0.1, "charge": -0.83, "hydrogen_bonds_accepted": 0, "angle_from_the_leaving_atom": 119}, {"atoms": "Cd2–O4", "group": "OH₂", "length_ang": 2.384, "bond_order": 0.09, "charge": -0.84, "hydrogen_bonds_accepted": 0, "angle_from_the_leaving_atom": 106}, {"atoms": "Cd2–O9", "group": "O(P)", "length_ang": 2.31, "bond_order": 0.1, "charge": -1.09, "hydrogen_bonds_accepted": 1, "angle_from_the_leaving_atom": 120}]}, {"point": "saddle 3", "what": "Between the two ends of its descents, H19 moves from O9 to S5.", "unstable_mode_per_cm": "200i", "that_mode_mostly_changes": ["O9–H19", "S5–H19"], "free_energy_at_25_C_kJ_per_mol": {"ωB97M-V": -12.6, "PBE0-D3(BJ)": -13.7, "r²SCAN-D4": -27.5, "LC-ωPBE-D3(BJ)": -17.4, "ωB97M-V in C-PCM": -17.4}, "energy_without_thermal_terms_by_ωB97M-V_kJ_per_mol": -85.3, "centre": "Cd2", "centre's_charge": 1.54, "centre's_neighbours": [{"atoms": "Cd2–S5", "group": "SH₂, which leaves", "length_ang": 2.693, "bond_order": 0.2, "charge": -0.38, "hydrogen_bonds_accepted": 0}, {"atoms": "Cd2–O1", "group": "OH₂", "length_ang": 2.369, "bond_order": 0.1, "charge": -0.8, "hydrogen_bonds_accepted": 0, "angle_from_the_leaving_atom": 100}, {"atoms": "Cd2–O3", "group": "OH₂", "length_ang": 2.339, "bond_order": 0.1, "charge": -0.83, "hydrogen_bonds_accepted": 0, "angle_from_the_leaving_atom": 171}, {"atoms": "Cd2–O4", "group": "OH₂", "length_ang": 2.407, "bond_order": 0.09, "charge": -0.83, "hydrogen_bonds_accepted": 0, "angle_from_the_leaving_atom": 88}, {"atoms": "Cd2–O8", "group": "O(P)", "length_ang": 2.308, "bond_order": 0.11, "charge": -1.11, "hydrogen_bonds_accepted": 1, "angle_from_the_leaving_atom": 88}, {"atoms": "Cd2–O12", "group": "OH₂", "length_ang": 2.353, "bond_order": 0.1, "charge": -0.83, "hydrogen_bonds_accepted": 0, "angle_from_the_leaving_atom": 96}], "other_changing_bonds": [{"atoms": "S5–H19", "length_ang": 1.466, "bond_order": 0.74}, {"atoms": "O9–H19", "length_ang": 1.495, "bond_order": 0.21}]}, {"point": "intermediate 2", "what": "an intermediate with the bond whole, and a new group other than water on the metal", "molecules": "CdH₁₁PSO₈ + 2 H₂O", "free_energy_at_25_C_kJ_per_mol": {"ωB97M-V": -13.5, "PBE0-D3(BJ)": -6.4, "r²SCAN-D4": -20.1, "LC-ωPBE-D3(BJ)": -15.9, "ωB97M-V in C-PCM": -23.6}, "energy_without_thermal_terms_by_ωB97M-V_kJ_per_mol": -91.0, "centre": "Cd2", "centre's_charge": 1.55, "centre's_neighbours": [{"atoms": "Cd2–S5", "group": "SH₂, which leaves", "length_ang": 2.755, "bond_order": 0.15, "charge": -0.19, "hydrogen_bonds_accepted": 0}, {"atoms": "Cd2–O1", "group": "OH₂", "length_ang": 2.388, "bond_order": 0.1, "charge": -0.83, "hydrogen_bonds_accepted": 0, "angle_from_the_leaving_atom": 89}, {"atoms": "Cd2–O3", "group": "OH₂", "length_ang": 2.34, "bond_order": 0.11, "charge": -0.83, "hydrogen_bonds_accepted": 0, "angle_from_the_leaving_atom": 86}, {"atoms": "Cd2–O4", "group": "OH₂", "length_ang": 2.374, "bond_order": 0.1, "charge": -0.83, "hydrogen_bonds_accepted": 0, "angle_from_the_leaving_atom": 92}, {"atoms": "Cd2–O8", "group": "O(P)", "length_ang": 2.28, "bond_order": 0.12, "charge": -1.12, "hydrogen_bonds_accepted": 1, "angle_from_the_leaving_atom": 177}, {"atoms": "Cd2–O12", "group": "OH₂", "length_ang": 2.333, "bond_order": 0.11, "charge": -0.83, "hydrogen_bonds_accepted": 0, "angle_from_the_leaving_atom": 92}]}, {"point": "saddle 4", "what": "Between the two ends of its descents, Cd2–S5 breaks.", "unstable_mode_per_cm": "43i", "that_mode_mostly_changes": ["Cd2–S5"], "free_energy_at_25_C_kJ_per_mol": {"ωB97M-V": 0.6, "PBE0-D3(BJ)": 7.0, "r²SCAN-D4": -3.7, "LC-ωPBE-D3(BJ)": -2.6, "ωB97M-V in C-PCM": -3.0}, "energy_without_thermal_terms_by_ωB97M-V_kJ_per_mol": -73.0, "centre": "Cd2", "centre's_charge": 1.58, "centre's_neighbours": [{"atoms": "Cd2–S5", "group": "SH₂, which leaves", "length_ang": 3.392, "bond_order": 0.03, "charge": -0.27, "hydrogen_bonds_accepted": 0}, {"atoms": "Cd2–O1", "group": "OH₂", "length_ang": 2.342, "bond_order": 0.11, "charge": -0.84, "hydrogen_bonds_accepted": 0, "angle_from_the_leaving_atom": 76}, {"atoms": "Cd2–O3", "group": "OH₂", "length_ang": 2.294, "bond_order": 0.12, "charge": -0.8, "hydrogen_bonds_accepted": 0, "angle_from_the_leaving_atom": 77}, {"atoms": "Cd2–O4", "group": "OH₂", "length_ang": 2.324, "bond_order": 0.12, "charge": -0.83, "hydrogen_bonds_accepted": 0, "angle_from_the_leaving_atom": 109}, {"atoms": "Cd2–O6", "group": "O(P)", "length_ang": 2.214, "bond_order": 0.16, "charge": -1.14, "hydrogen_bonds_accepted": 1, "angle_from_the_leaving_atom": 68}, {"atoms": "Cd2–O13", "group": "OH₂", "length_ang": 2.301, "bond_order": 0.11, "charge": -0.84, "hydrogen_bonds_accepted": 0, "angle_from_the_leaving_atom": 163}]}, "the products' complex"], "barrier_at_25_C_kJ_per_mol": {"ωB97M-V": 56.8, "PBE0-D3(BJ)": 62.5, "r²SCAN-D4": 56.2, "LC-ωPBE-D3(BJ)": 49.7, "ωB97M-V in C-PCM": 66.1}}, "other_minima": [{"point": "intermediate 3", "what": "an intermediate with the bond whole, and a new group other than water on the metal", "molecules": "CdH₁₁PSO₈ + 2 H₂O", "free_energy_at_25_C_kJ_per_mol": {"ωB97M-V": -42.8, "PBE0-D3(BJ)": -39.7, "r²SCAN-D4": -45.9, "LC-ωPBE-D3(BJ)": -41.6, "ωB97M-V in C-PCM": -46.4}, "energy_without_thermal_terms_by_ωB97M-V_kJ_per_mol": -123.7, "centre": "Cd2", "centre's_charge": 1.49, "centre's_neighbours": [{"atoms": "Cd2–S5", "group": "SH, which leaves", "length_ang": 2.511, "bond_order": 0.35, "charge": -0.76, "hydrogen_bonds_accepted": 1}, {"atoms": "Cd2–O3", "group": "OH₂", "length_ang": 2.318, "bond_order": 0.11, "charge": -0.83, "hydrogen_bonds_accepted": 0, "angle_from_the_leaving_atom": 170}, {"atoms": "Cd2–O4", "group": "OH₂", "length_ang": 2.398, "bond_order": 0.09, "charge": -0.82, "hydrogen_bonds_accepted": 0, "angle_from_the_leaving_atom": 102}, {"atoms": "Cd2–O9", "group": "OH(P)", "length_ang": 2.566, "bond_order": 0.05, "charge": -0.9, "hydrogen_bonds_accepted": 0, "angle_from_the_leaving_atom": 92}, {"atoms": "Cd2–O12", "group": "OH₂", "length_ang": 2.426, "bond_order": 0.08, "charge": -0.83, "hydrogen_bonds_accepted": 0, "angle_from_the_leaving_atom": 93}, {"atoms": "Cd2–O13", "group": "OH₂", "length_ang": 2.392, "bond_order": 0.08, "charge": -0.81, "hydrogen_bonds_accepted": 0, "angle_from_the_leaving_atom": 105}]}], "ways_into_side_wells": [{"from": "intermediate 2", "to": "intermediate 3", "point": "saddle 5", "what": "Between the two ends of its descents, H27 moves from S5 to O13 and H28 moves from O13 to O9.", "unstable_mode_per_cm": "853i", "that_mode_mostly_changes": ["O13–H27", "S5–H27"], "free_energy_at_25_C_kJ_per_mol": {"ωB97M-V": 0.0, "PBE0-D3(BJ)": -5.1, "r²SCAN-D4": -20.9, "LC-ωPBE-D3(BJ)": -5.6, "ωB97M-V in C-PCM": -5.8}, "energy_without_thermal_terms_by_ωB97M-V_kJ_per_mol": -72.2, "centre": "Cd2", "centre's_charge": 1.53, "centre's_neighbours": [{"atoms": "Cd2–S5", "group": "SH₂, which leaves", "length_ang": 2.628, "bond_order": 0.23, "charge": -0.47, "hydrogen_bonds_accepted": 0}, {"atoms": "Cd2–O1", "group": "OH₂", "length_ang": 2.396, "bond_order": 0.1, "charge": -0.83, "hydrogen_bonds_accepted": 0, "angle_from_the_leaving_atom": 96}, {"atoms": "Cd2–O3", "group": "OH₂", "length_ang": 2.384, "bond_order": 0.09, "charge": -0.8, "hydrogen_bonds_accepted": 0, "angle_from_the_leaving_atom": 94}, {"atoms": "Cd2–O9", "group": "O(P)", "length_ang": 2.327, "bond_order": 0.11, "charge": -1.1, "hydrogen_bonds_accepted": 1, "angle_from_the_leaving_atom": 95}, {"atoms": "Cd2–O11", "group": "OH₂", "length_ang": 2.354, "bond_order": 0.1, "charge": -0.83, "hydrogen_bonds_accepted": 0, "angle_from_the_leaving_atom": 96}, {"atoms": "Cd2–O12", "group": "OH₂", "length_ang": 2.395, "bond_order": 0.09, "charge": -0.82, "hydrogen_bonds_accepted": 0, "angle_from_the_leaving_atom": 175}], "other_changing_bonds": [{"atoms": "S5–H27", "length_ang": 1.561, "bond_order": 0.61}, {"atoms": "O9–H28", "length_ang": 1.549, "bond_order": 0.17}, {"atoms": "O13–H27", "length_ang": 1.332, "bond_order": 0.32}, {"atoms": "O13–H28", "length_ang": 1.023, "bond_order": 0.66}]}, {"from": "intermediate 2", "to": "an intermediate with the bond whole, and a new group other than water on the metal", "point": "saddle 6", "what": "Between the two ends of its descents, Cd2–O10 forms.", "unstable_mode_per_cm": "46i", "that_mode_mostly_changes": ["Cd2–O10"], "free_energy_at_25_C_kJ_per_mol": {"ωB97M-V": 10.2, "PBE0-D3(BJ)": 13.1, "r²SCAN-D4": 2.2, "LC-ωPBE-D3(BJ)": 7.9, "ωB97M-V in C-PCM": 5.7}, "energy_without_thermal_terms_by_ωB97M-V_kJ_per_mol": -74.9, "centre": "Cd2", "centre's_charge": 1.55, "centre's_neighbours": [{"atoms": "Cd2–S5", "group": "SH₂, which leaves", "length_ang": 2.675, "bond_order": 0.19, "charge": -0.23, "hydrogen_bonds_accepted": 0}, {"atoms": "Cd2–O1", "group": "OH₂", "length_ang": 2.312, "bond_order": 0.12, "charge": -0.81, "hydrogen_bonds_accepted": 0, "angle_from_the_leaving_atom": 122}, {"atoms": "Cd2–O3", "group": "OH₂", "length_ang": 2.36, "bond_order": 0.11, "charge": -0.82, "hydrogen_bonds_accepted": 0, "angle_from_the_leaving_atom": 99}, {"atoms": "Cd2–O4", "group": "OH₂", "length_ang": 2.322, "bond_order": 0.12, "charge": -0.83, "hydrogen_bonds_accepted": 0, "angle_from_the_leaving_atom": 89}, {"atoms": "Cd2–O6", "group": "O(P)", "length_ang": 2.229, "bond_order": 0.14, "charge": -1.12, "hydrogen_bonds_accepted": 1, "angle_from_the_leaving_atom": 100}, {"atoms": "Cd2–O10", "group": "O(P)", "length_ang": 2.875, "bond_order": 0, "charge": -1.11, "hydrogen_bonds_accepted": 1, "angle_from_the_leaving_atom": 156}]}, {"from": "an intermediate with the bond whole, and a new group other than water on the metal", "to": "an intermediate with the bond whole, and a new group other than water on the metal", "point": "saddle 7", "what": "Between the two ends of its descents, H20 moves from O12 to O6 and H26 moves from S5 to O12.", "unstable_mode_per_cm": "301i", "that_mode_mostly_changes": ["O12–H26", "S5–H26"], "free_energy_at_25_C_kJ_per_mol": {"ωB97M-V": 13.0, "PBE0-D3(BJ)": 0.2, "r²SCAN-D4": -8.4, "LC-ωPBE-D3(BJ)": 6.3, "ωB97M-V in C-PCM": 9.9}, "energy_without_thermal_terms_by_ωB97M-V_kJ_per_mol": -70.2, "centre": "Cd2", "centre's_charge": 1.53, "centre's_neighbours": [{"atoms": "Cd2–S5", "group": "SH₂, which leaves", "length_ang": 2.566, "bond_order": 0.28, "charge": -0.38, "hydrogen_bonds_accepted": 0}, {"atoms": "Cd2–O3", "group": "OH₂", "length_ang": 2.3, "bond_order": 0.12, "charge": -0.82, "hydrogen_bonds_accepted": 0, "angle_from_the_leaving_atom": 117}, {"atoms": "Cd2–O4", "group": "OH₂", "length_ang": 2.302, "bond_order": 0.12, "charge": -0.82, "hydrogen_bonds_accepted": 0, "angle_from_the_leaving_atom": 115}, {"atoms": "Cd2–O8", "group": "O(P)", "length_ang": 2.358, "bond_order": 0.09, "charge": -1.12, "hydrogen_bonds_accepted": 1, "angle_from_the_leaving_atom": 104}, {"atoms": "Cd2–O9", "group": "O(P)", "length_ang": 2.366, "bond_order": 0.09, "charge": -1.12, "hydrogen_bonds_accepted": 1, "angle_from_the_leaving_atom": 106}], "other_changing_bonds": [{"atoms": "S5–H26", "length_ang": 1.493, "bond_order": 0.7}, {"atoms": "O12–H26", "length_ang": 1.446, "bond_order": 0.24}]}], "net_reaction": {"about": "That bond's reaction with the neutral reagent, between separate molecules in the continuum with no explicit water, each at 1 mol/L but for water, which is pure. The form of O=P(O)(O)[O][Cd]([OH])(<-[OH2])<-[OH2] that is used has O(P) and OH₂(Cd) in place of the named form's OH(Cd) and OH(P), since none was found that is clearly lower by ωB97M-V. Against eight measured equilibria, ωB97M-V's net reactions are 28 kJ/mol (109%) too favourable for the four in which HF replaces a borate's OH, and 6 (47%) off on average for the rest.", "smiles": "O=P(O)(O)O + [OH][Cd](<-[OH2])(<-[OH2])[SH] >> O=P(O)(O)[O][Cd]([OH])(<-[OH2])<-[OH2] + S", "free_energy_at_25_C_kJ_per_mol": {"ωB97M-V": -9.9, "PBE0-D3(BJ)": -5.1, "r²SCAN-D4": -7.9, "LC-ωPBE-D3(BJ)": -16.0, "CCSD(T)": -6.9, "ωB97M-V in C-PCM": 10.8}, "energy_without_thermal_terms_by_ωB97M-V_kJ_per_mol": -33.8}, "other_saddles_or_held_points": {"about": "These are the structures' own B3LYP-D4 energies, with no thermal terms, above the reactants' complex. None is on the paths above.", "list": [{"between": ["intermediate 1", "an intermediate with the bond whole, and a new group other than water on the metal"], "is_a_saddle": true, "energy_kJ_per_mol": 67.1, "changing_bonds_ang": ["Cd–O 2.52", "S–H 1.51", "O–H 1.02", "O–H 1.40"]}, {"between": ["the reactants' complex", "intermediate 2"], "is_a_saddle": true, "energy_kJ_per_mol": 69.2, "changing_bonds_ang": ["Cd–O 2.30", "S–H 1.53", "O–H 1.38"]}, {"between": ["the products' complex", "intermediate 1"], "is_a_saddle": false, "energy_kJ_per_mol": 70.1, "changing_bonds_ang": ["Cd–S 4.09"]}, {"between": ["the products' complex", "an intermediate with the bond whole, and a new group other than water on the metal"], "is_a_saddle": true, "energy_kJ_per_mol": 75.2, "changing_bonds_ang": ["Cd–S 3.48"]}]}, "starts_in_the_search": 9213, "series": ["Cd(OH)(H₂O)₂ bound to a chalcogen, in which what changes is the group that leaves", "Cd(OH)(H₂O)₂–SH with each etchant"], "structures_ang": {"the separate cluster": ["O -1.230 -1.822 -0.139", "Cd -0.392 0.016 0.456", "O -0.265 1.089 -1.719", "O 1.861 -0.698 -0.098", "S -0.197 1.925 1.953", "H -2.019 -1.991 0.397", "H -0.270 0.427 -2.430", "H -1.048 1.638 -1.887", "H 1.962 -1.656 0.026", "H 2.520 -0.301 0.495", "H -0.922 1.372 2.946"], "the reactants' complex": ["O 1.039 -2.483 1.406", "Cd -0.063 -0.512 2.161", "O -1.335 0.943 0.864", "O 1.640 0.431 0.697", "S 0.321 -0.104 4.550", "O -0.320 -1.961 -3.223", "P -0.293 -1.370 -1.735", "O 1.220 -0.879 -1.607", "O -1.227 -0.192 -1.608", "O -0.553 -2.534 -0.814", "O -1.842 -1.960 1.503", "O -0.246 2.224 -2.428", "O 0.585 2.809 0.075", "H 1.972 -2.309 1.210", "H -1.367 0.532 -0.039", "H -0.804 1.758 0.735", "H 1.418 1.384 0.517", "H 2.540 0.412 1.058", "H 0.176 1.233 4.451", "H -0.252 -1.288 -3.922", "H 1.417 -0.391 -0.757", "H 0.609 -2.643 0.528", "H -1.559 -2.214 0.587", "H -2.662 -1.454 1.392", "H -0.645 1.349 -2.190", "H -0.984 2.761 -2.753", "H 0.890 3.716 0.225", "H 0.327 2.741 -0.883"], "saddle 1": ["O 1.335 1.543 -0.194", "Cd -0.706 0.580 0.412", "O -1.631 2.675 -0.359", "O -1.204 1.660 2.474", "S 1.315 -0.138 2.778", "O 0.868 -1.960 -1.818", "P 0.673 -2.334 -0.375", "O 0.520 -3.929 -0.361", "O 1.996 -2.048 0.461", "O -0.502 -1.692 0.329", "O 2.402 0.225 -2.287", "O -3.024 -0.041 0.595", "O -0.926 0.179 -1.994", "H 1.755 1.077 -0.970", "H -2.296 3.007 0.265", "H -2.106 2.571 -1.199", "H 2.274 0.811 2.761", "H -2.026 1.318 2.863", "H 1.849 -1.408 1.235", "H 1.907 1.334 0.564", "H -0.469 1.194 2.947", "H -0.524 0.901 -2.502", "H 1.939 -0.641 -2.159", "H 3.345 0.034 -2.168", "H -3.593 0.711 0.363", "H -3.239 -0.727 -0.057", "H -0.325 -0.591 -2.127", "H 0.396 -4.313 0.524"], "the products' complex": ["O 2.022 1.297 -0.778", "Cd -0.044 0.193 -1.093", "O -0.026 0.656 -3.401", "O 1.199 -1.753 -1.592", "S 2.220 -2.303 1.515", "O -0.008 0.801 3.583", "P 0.182 1.247 2.030", "O -0.115 -0.022 1.182", "O 1.621 1.688 1.821", "O -0.868 2.317 1.813", "O -1.971 -1.094 -1.402", "O -1.298 2.174 -0.813", "O -2.363 -1.458 1.235", "H 2.011 1.472 0.210", "H 0.292 1.554 -3.589", "H 0.588 0.070 -3.875", "H 1.617 -2.096 -0.773", "H 0.616 -2.469 -1.895", "H 1.219 -1.373 1.520", "H 0.656 0.156 3.878", "H -1.552 -0.890 1.352", "H 2.754 0.680 -0.930", "H -2.283 -1.282 -0.475", "H -2.673 -0.567 -1.814", "H 1.383 -3.333 1.759", "H -1.206 2.351 0.169", "H -0.881 2.930 -1.256", "H -3.091 -0.948 1.620"], "saddle 2": ["O 1.467 2.036 -1.335", "Cd -0.489 0.658 -1.296", "O -2.529 -0.394 -0.619", "O -1.042 2.057 0.525", "S 0.509 -1.211 -2.601", "O 2.407 0.381 3.039", "P 1.971 -0.014 1.542", "O 2.413 -1.535 1.440", "O 0.467 0.083 1.390", "O 2.789 0.868 0.645", "O 0.827 -3.055 0.038", "O -1.661 2.200 -2.660", "O -1.336 -1.866 1.314", "H 1.252 2.943 -1.066", "H -3.125 0.256 -0.216", "H -2.244 -0.983 0.127", "H -0.606 2.920 0.444", "H -0.456 1.515 1.113", "H -0.678 -1.748 -2.950", "H 1.946 -0.126 3.729", "H 1.808 -2.131 0.880", "H 2.013 1.658 -0.587", "H 0.746 -2.566 -0.817", "H -0.021 -2.858 0.497", "H -2.619 2.041 -2.638", "H -1.414 2.102 -3.595", "H -0.664 -1.150 1.485", "H -1.732 -2.083 2.172"], "intermediate 1": ["O 0.852 -0.016 -2.615", "Cd -0.917 -0.923 -1.232", "O -1.773 1.253 -1.508", "O -2.103 -0.696 0.824", "S -1.997 -2.778 -2.443", "O 1.504 0.243 2.045", "P 1.900 -0.289 0.604", "O 3.315 -0.977 0.877", "O 0.896 -1.328 0.142", "O 2.142 0.836 -0.366", "O -0.580 -2.704 1.995", "O -0.819 1.505 1.907", "O 0.166 2.701 -0.317", "H 0.509 0.719 -3.147", "H -1.859 1.463 -2.451", "H -1.094 1.884 -1.157", "H -1.746 0.115 1.255", "H -1.737 -1.440 1.356", "H -1.004 -2.906 -3.347", "H 0.613 0.708 2.079", "H 3.281 -1.771 1.437", "H 1.424 0.402 -1.924", "H -0.774 -3.594 1.664", "H 0.070 -2.329 1.354", "H -0.566 2.123 1.176", "H -1.125 2.055 2.644", "H 0.446 3.613 -0.485", "H 0.975 2.131 -0.368"], "saddle 3": ["O -2.233 1.769 1.939", "Cd -0.554 0.731 0.630", "O -1.140 -1.265 1.701", "O -2.278 0.203 -0.965", "S 0.123 2.804 -0.950", "O 1.911 -1.750 -2.559", "P 0.789 -0.712 -2.023", "O 0.995 -0.549 -0.506", "O 0.992 0.622 -2.745", "O -0.536 -1.391 -2.336", "O -1.412 -3.003 -0.337", "O 0.989 1.197 2.345", "O 3.080 0.508 0.791", "H -1.871 2.119 2.769", "H -1.253 -1.956 0.990", "H -2.002 -1.197 2.140", "H -2.958 -0.332 -0.527", "H -1.799 -0.423 -1.567", "H 0.591 1.783 -1.892", "H 2.820 -1.418 -2.466", "H 2.406 0.052 0.218", "H -2.625 2.538 1.494", "H -0.842 -3.784 -0.271", "H -1.055 -2.480 -1.104", "H 1.333 2.979 -0.377", "H 1.866 1.011 1.914", "H 1.001 2.140 2.572", "H 3.660 -0.195 1.120"], "intermediate 2": ["O -2.251 0.311 -0.715", "Cd -0.399 0.641 0.756", "O 1.310 1.167 2.266", "O 0.121 2.492 -0.637", "S -2.022 2.170 2.375", "O 1.820 -1.343 -2.877", "P 0.672 -0.478 -2.120", "O 1.010 -0.516 -0.612", "O 0.795 0.917 -2.697", "O -0.679 -1.152 -2.362", "O -1.268 -2.946 -0.405", "O -1.107 -1.347 1.750", "O 3.229 0.393 0.558", "H -1.833 -0.261 -1.415", "H 2.137 0.888 1.784", "H 1.265 0.613 3.062", "H 0.429 2.026 -1.469", "H 0.899 2.961 -0.296", "H -3.033 2.313 1.490", "H 1.818 -2.282 -2.629", "H 2.493 -0.009 0.021", "H -2.912 -0.254 -0.284", "H -2.164 -3.270 -0.578", "H -1.062 -2.332 -1.161", "H -1.454 3.351 2.044", "H -1.179 -1.998 0.994", "H -0.432 -1.709 2.346", "H 3.799 -0.347 0.814"], "saddle 4": ["O 0.477 0.468 2.538", "Cd -0.222 1.124 0.401", "O -0.717 3.278 1.014", "O -0.986 1.412 -1.775", "S 2.828 2.573 0.726", "O 1.412 -0.163 -0.357", "P 1.501 -1.637 0.095", "O 2.964 -2.165 -0.379", "O 1.517 -1.775 1.604", "O 0.445 -2.484 -0.612", "O -0.909 -1.152 -2.543", "O -1.902 -2.488 0.684", "O -2.251 0.143 0.862", "H -0.281 0.281 3.114", "H 0.082 3.829 1.081", "H -1.284 3.727 0.365", "H -0.972 0.478 -2.134", "H -0.351 1.910 -2.313", "H 2.958 3.097 -0.511", "H 2.634 1.311 0.259", "H 3.061 -2.208 -1.344", "H 0.885 -0.425 2.319", "H -0.408 -1.653 -1.843", "H -1.792 -1.551 -2.558", "H -1.037 -2.551 0.192", "H -2.553 -2.933 0.121", "H -2.176 -0.854 0.780", "H -2.923 0.409 0.215"], "intermediate 3": ["O -2.295 1.842 1.302", "Cd 0.266 0.306 -1.196", "O 2.187 0.857 -0.023", "O -0.400 2.534 -0.612", "S -1.835 -0.632 -2.201", "O -1.433 -1.776 2.998", "P -0.921 -1.687 1.601", "O 0.323 -2.471 1.246", "O -0.558 -0.169 1.188", "O -2.127 -2.072 0.616", "O 2.646 -1.111 1.756", "O 1.368 -1.856 -1.154", "O 1.520 1.165 -3.042", "H -2.391 2.341 2.129", "H 2.377 0.171 0.676", "H 2.060 1.691 0.456", "H -0.793 2.987 -1.375", "H -1.133 2.433 0.038", "H -2.618 0.391 -1.802", "H 0.996 -2.223 -0.308", "H 2.665 -0.817 2.679", "H 1.278 0.739 -3.881", "H 1.814 -1.642 1.670", "H -3.201 1.657 1.004", "H -2.033 -1.713 -0.311", "H -1.273 0.510 1.335", "H 1.044 -2.440 -1.856", "H 2.467 0.982 -2.933"], "saddle 5": ["O 0.649 -0.858 2.248", "Cd -0.077 0.877 0.763", "O -1.264 2.077 2.447", "O -2.071 0.182 -2.596", "S 2.083 2.359 0.970", "O 0.650 -2.752 0.345", "P 0.266 -1.989 -0.904", "O 1.055 -2.740 -2.108", "O 0.785 -0.530 -0.877", "O -1.227 -1.993 -1.226", "O -1.044 2.097 -1.003", "O -2.143 -0.334 0.707", "O 3.168 0.373 -0.814", "H -0.029 -1.057 2.912", "H -2.045 1.582 2.744", "H -0.742 2.230 3.252", "H -1.745 -0.654 -2.164", "H -1.677 0.182 -3.481", "H 2.509 1.786 2.116", "H 0.669 -1.651 1.638", "H 0.850 -2.379 -2.985", "H 3.781 -0.226 -0.354", "H -1.449 1.431 -1.627", "H -1.781 2.646 -0.694", "H -2.267 -0.821 1.536", "H -1.963 -1.030 0.018", "H 2.781 1.320 0.039", "H 2.280 -0.128 -0.902"], "saddle 6": ["O -3.021 0.014 -0.128", "Cd -0.854 0.735 0.236", "O -1.256 1.650 -1.902", "O -0.915 -0.398 2.261", "S -0.313 2.989 1.569", "O 1.208 0.143 -0.369", "P 1.194 -1.359 -0.767", "O 1.990 -1.460 -2.185", "O 2.001 -2.221 0.175", "O -0.248 -1.797 -0.984", "O -2.122 -0.839 -2.575", "O 2.436 1.244 1.735", "O 1.574 -1.279 2.692", "H -2.983 -0.403 -1.022", "H -0.417 1.912 -2.313", "H -1.564 0.860 -2.409", "H -0.008 -0.778 2.459", "H -1.515 -1.159 2.215", "H 0.049 3.721 0.491", "H 0.952 2.499 1.776", "H 1.558 -0.959 -2.896", "H -3.267 -0.697 0.485", "H -1.370 -1.294 -2.096", "H -2.361 -1.388 -3.335", "H 3.339 1.559 1.581", "H 2.140 0.819 0.885", "H 1.760 -1.705 1.813", "H 2.012 -0.407 2.606"], "saddle 7": ["O -0.995 -2.259 1.595", "Cd -0.403 -0.276 -1.334", "O -2.194 1.167 -1.325", "O -1.848 -2.026 -0.947", "S 0.943 -0.425 -3.514", "O 3.114 0.349 0.363", "P 1.648 0.201 0.708", "O 1.050 -1.168 0.294", "O 0.744 1.267 0.042", "O 1.549 0.353 2.299", "O -0.997 0.120 3.077", "O 3.518 0.156 -2.221", "O -1.543 2.065 1.129", "H -0.133 -1.935 1.209", "H -3.041 0.697 -1.377", "H -2.167 1.589 -0.425", "H -1.723 -2.249 0.014", "H -2.776 -1.759 -1.043", "H 0.696 0.846 -3.901", "H 3.388 0.252 -1.220", "H -1.363 0.799 2.467", "H -0.614 1.890 0.808", "H -1.164 -0.742 2.634", "H -0.803 -3.105 2.026", "H 0.611 0.275 2.649", "H 2.242 -0.102 -2.852", "H 3.838 1.019 -2.533", "H -1.577 3.001 1.378"]}, "run_times": ["search by a learned potential (OrbMol-v2) plus a model of solvation (28 atoms): 718 s on 32 vCPUs (Intel Xeon).", "convergence of saddles, with the descents to their ends, by B3LYP-D4 in C-PCM water, in PySCF, 16 runs (28 atoms): 598 to 3,127 s each on 16 vCPUs (AMD EPYC, Intel Xeon).", "relaxation of the lowest candidates by B3LYP-D4 in C-PCM water, in PySCF, 12 runs (28 atoms): 84 to 695 s each on 16 vCPUs (AMD EPYC, Intel Xeon).", "search by a learned potential (OrbMol-v2) plus a model of solvation, 8 runs (11 to 28 atoms): 93 to 2,993 s each on 16 vCPUs (AMD EPYC, Intel Xeon).", "vibrations by B3LYP-D4 in C-PCM water, in PySCF, 16 runs (28 atoms): 692 to 1,275 s each on 32 vCPUs (AMD EPYC, Intel Xeon).", "def2-TZVPD single points in PySCF, in four functionals in SMD water, and in ωB97M-V also in C-PCM and a vacuum, 22 runs (28 atoms): 650 to 1,000 s each on 8 vCPUs (AMD EPYC, Intel Xeon).", "relaxation of the lowest candidates by B3LYP-D4 in C-PCM water, in PySCF, 5 runs (3 to 17 atoms): 16 to 276 s each on 4 vCPUs (AMD EPYC, Intel Xeon).", "vibrations by B3LYP-D4 in C-PCM water, in PySCF, 3 runs (3 to 11 atoms): 7 to 230 s each on 4 vCPUs (AMD EPYC, Intel Xeon).", "vibrations by B3LYP-D4 in C-PCM water, in PySCF, 3 runs (16 to 17 atoms): 212 to 347 s each on 16 vCPUs (AMD EPYC).", "def2-TZVPD single points in PySCF, in four functionals in SMD water, and in ωB97M-V also in C-PCM and a vacuum, 6 runs (3 to 17 atoms): 17 to 370 s each on 4 vCPUs (AMD EPYC, Intel Xeon).", "search by a learned potential (OrbMol-v2) plus a model of solvation, 2 runs (3 to 8 atoms): 12 to 161 s each on 4 vCPUs (AMD EPYC).", "relaxation of the lowest candidates by B3LYP-D4 in C-PCM water, in PySCF, 5 runs (16 atoms): 88 to 429 s each on 8 vCPUs (AMD EPYC)."]}